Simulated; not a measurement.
{"material": "bilayer BiSe₂", "family": "van der Waals bilayers", "design": {"layer": "BiSe2"}, "joint": "bilayer BiSe₂", "method": "Two layers in vacuum, at 0 K, with their atoms and lattice relaxed in r²SCAN+rVV10 (PAW, 500 eV, and 700 eV for the lattice). They are also pressed up to 1.2 Å closer and relaxed again, and the lower minimum is kept. Stiffnesses are those between the layers' centres of mass, with each plane of atoms free to move as a whole, and that for shear is the mean of two directions. The parted layers keep the joint's lattice. Where a crystal has two unlike gaps that alternate, only one is calculated. Band gaps are found on a k-mesh, where any spin–orbit shift is r²SCAN's, and any shift to HSE06 is interpolated from a mesh that may be coarser. Energies and forces have no spin–orbit coupling or dipole correction. No other stacking, magnetic order or charge-density wave is sought.", "check_against_measurements": {"summary": "Against the shear modes of few-layer graphene, hBN and 18 stacks of chalcogenides, measured by Raman scattering or pump and probe, the mean shear stiffness was 38% off in a change between two of them, and it met the check's bar only without Bi₂Te₃ (Zhao et al., 2014), which had been set aside beforehand. It was too low in every case, and by 26 to 62% in the tellurides, among them MnBi₂Te₄ (Bartram et al., 2022), the only magnet or ternary, and one crystal's softer direction was threefold off (Froehlicher et al., 2017). Against breathing modes the normal stiffness was too low in 17 of 20 crystals, and most of its error is from Bi₂Te₃ and MnBi₂Te₄, whose measurements others contradict. The gap was 0.15 Å wider on average than 26 bulk crystals' (Crystallography Open Database), or 0.08 Å without the four whose outermost atoms are pnictogens. The work of separation missed its bar, and at 0.19 J/m² off in a change did no better than predicting none.", "properties": {"shear stiffness": {"bar": "met", "least_change_taken_as_resolved": "40%"}, "normal stiffness": {"bar": "missed, with an error in a change of 76% on all 20 crystals, against a bar of 28%, and 104% for predicting no change", "least_change_taken_as_resolved": "80%"}, "gap between the layers": {"bar": "missed, with an error in a change of 0.33 Å, against a bar of 0.15, and 0.64 for predicting no change", "least_change_taken_as_resolved": "0.35 Å"}}, "failed": {"work of separation": "an error in a change of 0.19 J/m², against a bar of 0.10 and 0.19 for predicting no change"}}, "start": "The layers began as they lie in a library's structure of the crystal, in space group 12, which a learned potential had relaxed. Their gap began at 1.84 Å. Once relaxed, they were pressed 1.1 Å closer and relaxed again, which led to the same energy, within 0.002 J/m².", "spins": "The calculation has no spin polarisation.", "k_mesh": [13, 7], "values": {"normal_stiffness_GPa_per_nm": 50.7, "breathing_mode_per_cm": 24.7, "breathing_mode_share_of_rigid_motion": 0.65, "shear_stiffness_GPa_per_nm": 13.0, "shear_modes_per_cm": [11.6, 16.1], "gap_between_outermost_nuclei_angstrom": 1.801, "nearest_atoms": "Se–Se", "nearest_distance_angstrom": 3.28, "work_of_separation_J_per_m2": 0.344, "rigid_pull_angstrom_and_J_per_m2": [[-0.36, 0.081], [-0.18, 0.0171], [0.0, 0.0], [0.18, 0.0121], [0.36, 0.0411], [0.54, 0.0785], [0.72, 0.1189], [0.9, 0.1589], [1.08, 0.1965]], "one_layer_as_it_lies_in_the_joint": {"method": "HSE06 plus r²SCAN's spin–orbit shift", "band_gap_eV": 1.13}, "bilayer": {"method": "HSE06 plus r²SCAN's spin–orbit shift", "band_gap_eV": 1.09}}, "structure_before_relaxing": {"lattice_angstrom": [[4.1925, 0.0, 0.0], [-2.0962, 8.3974, 0.0], [0.0, 0.0, 22.68]], "symbols": ["Bi", "Se", "Se", "Se", "Bi", "Se", "Bi", "Se", "Se", "Se", "Bi", "Se"], "positions_angstrom": [[0.0, 5.765, 9.759], [2.096, 3.828, 10.463], [2.096, 7.359, 8.315], [0.0, 4.57, 7.318], [2.096, 2.633, 8.021], [0.0, 1.038, 9.465], [2.096, 6.353, 14.774], [0.0, 8.372, 15.362], [2.096, 7.484, 12.304], [0.0, 4.811, 13.362], [2.096, 1.106, 12.893], [0.0, 2.648, 14.305]], "layer": [0, 0, 0, 0, 0, 0, 1, 1, 1, 1, 1, 1]}, "structure": {"lattice_angstrom": [[4.1598, 0.0, 0.0], [-2.0799, 8.2397, 0.0], [0.0, 0.0, 22.68]], "symbols": ["Bi", "Se", "Se", "Se", "Bi", "Se", "Bi", "Se", "Se", "Se", "Bi", "Se"], "positions_angstrom": [[0.0, 5.747, 9.606], [2.08, 3.805, 10.455], [2.08, 7.294, 8.182], [0.0, 4.431, 7.242], [2.08, 2.569, 8.108], [0.0, 0.998, 9.542], [2.08, 6.172, 14.63], [0.0, 8.085, 15.438], [2.08, 7.39, 12.256], [0.0, 4.648, 13.217], [2.08, 1.123, 13.074], [0.0, 2.652, 14.491]], "layer": [0, 0, 0, 0, 0, 0, 1, 1, 1, 1, 1, 1]}, "run_times": ["r²SCAN+rVV10 relaxation of the lattice in the DFT code, 2 runs (12 atoms): 424 to 721 s each on 16 vCPUs (AMD EPYC).", "r²SCAN+rVV10 relaxation (12 atoms): 29 s on 16 vCPUs (AMD EPYC).", "r²SCAN+rVV10 relaxation, 2 runs (6 atoms): 457 to 540 s each on 4 vCPUs (AMD EPYC).", "r²SCAN+rVV10 single points, 7 runs (12 atoms): 83 to 475 s each on 16 vCPUs (AMD EPYC).", "r²SCAN+rVV10 band edges, 4 runs (6 to 12 atoms): 10 to 36 s each on 16 vCPUs (AMD EPYC).", "r²SCAN spin–orbit band edges, 2 runs (6 to 12 atoms): 54 to 498 s each on 16 vCPUs (AMD EPYC).", "HSE06 band edges, 2 runs (6 to 12 atoms): 202 to 658 s each on 16 vCPUs (AMD EPYC, Intel Xeon)."]}